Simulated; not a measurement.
{"formula": "HgCd2S3", "space_group": "Cmc2_1", "property": "point defect", "of": {"defect": "Cd vacancy"}, "method": {"name": "r²SCAN+rVV10 supercell at one k-point, searched from several starting structures in PBEsol, corrected for its size, and set against HSE06's band edges", "program": "VASP 6.6.1, with our DFT code for the band edges and the permittivity, and pydefect 0.10.1 for the correction"}, "notes": ["Charges from +4 to −2 were calculated, in a supercell of 48 atoms whose images lie 9.9 Å apart. There, at one mean-value k-point, away from Γ, VASP relaxed 43 defect structures with PBEsol, and then, with r²SCAN+rVV10, the best at each charge that the defect held. A relaxation stops, often at its first step in the second functional, once it is predicted to gain under 4 meV more in the first or 8 meV in the second, and that gain is counted. One that runs out of steps may have up to 50 meV left. The size correction (after Kumagai and Oba) uses a static permittivity of 11.0 to 12.2 by axis.", "The remaining notes are on the crystal's structure and ground state.", "Without spin–orbit coupling, a narrow gap in r²SCAN+rVV10 of a compound of Sb, Te, Hg or Tl can be too wide as well as too narrow."], "caution": "Some of these results are doubtful; see the notes after them.", "values": {"host_band_gap_eV": 1.61, "stable_charges": [4, 3, 2, 0, -2], "transition_levels": [{"charges": "+4/+3", "above_valence_band_eV": 0.08, "below_conduction_band_eV": 1.53}, {"charges": "+3/+2", "above_valence_band_eV": 0.11, "below_conduction_band_eV": 1.5}, {"charges": "+2/0", "above_valence_band_eV": 0.57, "below_conduction_band_eV": 1.05}, {"charges": "0/-2", "above_valence_band_eV": 0.79, "below_conduction_band_eV": 0.82}], "formation_energy_with_fermi_level_at_valence_band_top_eV": {"+4": 0.76, "+3": 0.84, "+2": 0.95, "+1": 1.75, "0": 2.09, "-2": 3.66}, "formation_energy_with_fermi_level_in_mid_gap_eV": 2.05, "growth_for_these_energies": {"favours_the_defect": "most", "chemical_potentials_from_elements_at_0_K_eV": {"Cd": -1.57}, "in_equilibrium_with": ["the phases into which the crystal would decompose, in its place", "elemental S", "solid CdS from the Materials Project"]}, "opposite_growth": {"chemical_potentials_from_elements_at_0_K_eV": {"Cd": -1.09}, "in_equilibrium_with": ["the phases into which the crystal would decompose, in its place", "elemental Hg", "solid CdS from the Materials Project", "solid HgS from the Materials Project"], "adds_to_formation_energy_eV": 0.48}, "unpaired_electrons": {"+4": 0, "+3": 1, "+2": 0, "0": 0, "-2": 0}}, "structure": {"cell": {"a": 12.447, "b": 7.189, "c": 6.767}, "sites": [["Hg", "4a", 0, 0.1678, 0], ["Cd", "8b", 0.1669, 0.3331, 0.4997], ["S", "4a", 0, 0.1683, 0.6216], ["S", "8b", 0.1679, 0.3351, 0.125]], "relaxed_in": "r²SCAN+rVV10", "starting_structure": "a calculated one from the Alexandria database"}, "ground_state": {"method": "r²SCAN+rVV10", "program": "our DFT code", "energy_above_hull_meV_per_atom": 17, "magnetic_order": "none"}, "notes_on_the_results": {"notes": ["Aligned by the mean electrostatic potential, HSE06's valence-band top lies 0.36 eV below r²SCAN+rVV10's, and its conduction-band bottom 0.28 eV above r²SCAN+rVV10's, whose gap is 0.98 eV with the supercell's settings. These values leave out spin–orbit coupling, which narrows the ground state's gap by 0.02 eV. Unless it is said below, a deep level stays put while those edges move, so its depth changes by that edge's shift.", "The level (+2/0) takes more than one electron at once (negative U), and there the charge +1 lies 0.23 eV higher. The level (0/−2) takes more than one electron at once (negative U), and there the charge −1 lies 0.10 eV higher with its hole self-trapped (and its self-interaction taken out).", "At a charge of −2, its 4 nearest S (at first 2.53 Å away) move about 0.25 Å inwards. At a charge of 0, one S atom nearby moves 1.0 Å towards the site, and then has 1 S at 2.09 Å, while one other S atom moves 1.0 Å towards the site. At a charge of +2, one S atom nearby moves 2.4 Å, into the empty site, and then has 2 S at 2.08 Å. At a charge of +3, with one unpaired electron and 72% of the atoms' spin on two S, one S atom nearby moves 2.6 Å, into the empty site, and then has 2 S at 2.03 to 2.07 Å. At a charge of +4, one S atom nearby moves 2.2 Å, into the empty site, and then has 2 S at 1.98 to 2.12 Å, while one other S atom moves 2.1 Å towards the site, and 4 atoms have between them formed 3 S–S bonds of 1.98 to 2.12 Å.", "These energies put the crystal 17 meV per atom above its competing phases of other formulas, which is within the functional's error, so it is taken as level with them, which narrows the chemical potentials' range or fixes them.", "At a charge of +2 the defect can capture an electron from the conduction-band bottom, which frees 0.82 eV. Its luminescence isn't settled, since with the atoms held the charge of +1 didn't stay on the defect, so these numbers are only for information. The atoms then rearrange, by 19.4 amu^½ Å in mass-weighted distance, and give 1.12 eV to phonons, which is more than that, so it gives off no light. Of that relaxation, 0.12 eV is the correction for the cell's size, mostly for the ions' polarisation beyond it. The motion and its forces are only those within the cell. An atom moves by 1.5 Å or more, so that distance is too long if a like site lies nearer. By the forces that set off that motion, the phonons' mean energy is 5 meV, and so the Huang–Rhys factor is 221. The two states' parabolas cross 0.02 eV up, which is the classical barrier to capture without light. Any error in HSE06's gap passes into these energies. This capture is at the level (+2/+1), 0.80 eV above the valence-band top and 0.82 eV below the conduction-band bottom. That isn't among the levels above, since the state at a charge of +1 misses being stable by 0.23 eV where it comes nearest. In that state, with one unpaired electron and 80% of the atoms' spin on two S, one S atom nearby moves 1.2 Å, and then has 1 S at 1.98 Å, while one other S atom moves 1.0 Å.", "At a charge of 0 or above, the vacancy's holes can bond the anions around it in many ways. So further starting structures brought those anions together, or moved one towards the empty site. The most promising new structures, if any, were also relaxed in r²SCAN+rVV10, and count where it finds them clearly lower. A still lower one isn't ruled out. That near the valence-band top, and at so high a charge, (+4/+3) and (+3/+2) may not lie in the gap at all, given the error of the correction for the cell's size.", "With the Fermi level at the valence-band top, the formation energy is 2.98 eV at a charge of −1. By these runs that charge is never stable.", "The level (+4/+3) lies inside r²SCAN's own valence band, and would leave the gap if it moved with that edge to HSE06's. The level (+3/+2) lies inside r²SCAN's own valence band, and would leave the gap if it moved with that edge to HSE06's. The charge +3 is stable by only 0.01 eV, which is within this method's error, so it may not be stable at all. Only the nearest neighbours are listed, so longer bonds may be left out."], "on_the_method": {"known_error": "This sort of defect wasn't checked systematically, but donors' levels deeper than 0.1 eV were 0.4 eV from measured ones on average, and anion vacancies' 0.6 eV; formation energies were 0.5 eV off for Schottky and Frenkel pairs, nearly all in halides, and a like calculation of neutral oxygen vacancies was 0.8 eV off."}}, "run_times": {"this_property": ["Our DFT code, r²SCAN single point, 2 runs (12 atoms): 9 s (36 k-points) and 24 s (128 k-points) on 4 vCPUs (AMD EPYC).", "Our DFT code, r²SCAN single point with band energies, 2 runs (12 atoms, 36 k-points): 11 s (bands at 4 k-points) and 29 s (bands at 55 k-points) on 4 vCPUs (AMD EPYC).", "Our DFT code, HSE06 single point (12 atoms, 64 k-points): 2.5 min on 16 vCPUs (Intel Xeon).", "Our DFT code, r²SCAN single point with band energies (12 atoms, 64 k-points, bands at 4 k-points): 25 s on 4 vCPUs (Intel Xeon).", "Our DFT code, r²SCAN DFPT Γ-point phonons, permittivity and Born charges with their ground state (12 atoms, 96 k-points, 336-point k-mesh for the density and further k-points of its own for the field's response): 4.8 min on 16 vCPUs (Intel Xeon).", "pydefect, finite-size charge corrections, 47 runs: 1 to 3 s each on 4 vCPUs, summing to 94 s.", "Its runs, timed or not, include those on the perfect crystal, and any on an element, but not those behind its hull of competing phases."]}}